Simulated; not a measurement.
{"formula": "Li6NiO4", "space_group": "Pmmn", "property": "effective masses", "method": {"name": "r²SCAN+U without spin–orbit coupling or phonons, as the bare bands' conductivity masses, averaged over each edge's carriers at 300 K", "program": "The DFT code and BoltzTraP2 26.3.1"}, "notes": ["A carrier's mass is the harmonic mean over directions.", "The distance to the next band is the least at one k-point, among the states within 0.1 eV of the edge.", "The masses are averaged over magnetic domains.", "The moments are held in their order, which a real crystal may have lost at 300 K. Another order, even of nearly the same energy, can halve or double a heavy mass.", "These masses can depend strongly on the U, and with the same U two codes differed by a quarter in one of our tests. Real carriers in such a crystal may hop as small polarons, which are left out.", "The remaining notes are on the crystal's structure and ground state.", "In our tests on oxides of divalent Mn or Ni, the gap in r²SCAN with a U was mostly too narrow, by up to 1.8 eV.", "r²SCAN+U can choose the wrong magnetic order, or give one to a crystal that really has none.", "With a U, an order of the d orbitals can distort a crystal far more than it really does."], "caution": "Some of these results are doubtful; see the notes after them.", "structure": {"origin_choice": 2, "cell": {"a": 6.407, "b": 6.603, "c": 4.593}, "sites": [["Li", "2a", 0.25, 0.25, 0.2003], ["Li", "2a", 0.25, 0.25, 0.7007], ["Li", "8g", 0.0313, 0.5311, 0.7529], ["Ni", "2b", 0.25, 0.75, 0.2702], ["O", "4e", 0.25, 0.0189, 0.4601], ["O", "4f", 0.01, 0.25, 0.9633]], "relaxed_in": "r²SCAN+U (U = 2.4 eV on Ni)", "starting_structure": "a calculated one from the Alexandria database"}, "values": {"electron_mass_mₑ": 7.9, "electron_masses_by_direction_mₑ": {"along b": 5.3, "along a": 8.3, "along c": 14}, "electron_density_of_states_mass_mₑ": 7.0, "effective_density_of_conduction_states_at_300_K_per_cm3": 4.6e+20, "distance_to_the_next_conduction_band_of_its_spin_eV": 0.05, "hole_mass_mₑ": 5.5, "hole_masses_by_direction_mₑ": {"along b": 2.1, "along a": 22, "along c": 33}, "hole_density_of_states_mass_mₑ": 12, "effective_density_of_valence_states_at_300_K_per_cm3": 1e+21, "distance_to_the_next_valence_band_of_its_spin_eV": 0.0}, "ground_state": {"method": "r²SCAN+U", "program": "dft", "energy_above_hull_meV_per_atom": 38, "magnetic_order": "antiferromagnetic"}, "notes_on_the_results": {"notes": ["The magnetic cell is twice as large as the crystal's primitive cell. That folds the bands, so the next band can be the same one, brought from another wavevector.", "The remaining notes are on the crystal's structure and ground state.", "The crystal's relaxation began in space group P4_2/nmc with 22 atoms in the primitive cell, and didn't keep that symmetry."], "on_the_method": {"known_error": "We have no test on magnets or on bands as narrow as its electrons' and holes', whose masses depend strongly on the functional and the U, and whose real carriers often hop as small polarons."}}, "run_times": {"this_property": ["r²SCAN+U single point with band energies, 6 runs (44 atoms, 96 k-points, spin-polarised): from 24 s (bands at 1 k-point) to 3.7 min (bands at 320 k-points) on 16 vCPUs, summing to 11 min.", "BoltzTraP2, band interpolation and Boltzmann transport (44 atoms, 18 bands, 356 irreducible k-points): 11 s on 4 vCPUs (Intel Xeon).", "Together these used 2.9 vCPU-hours."]}}